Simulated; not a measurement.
{"material": "amorphous La₀.₅Ti₀.₅O₁.₀₇N₀.₄₆ on monolayer MoS₂", "family": "amorphous insulators on monolayer channels", "design": {"channel": "MoS2", "host": "La", "guest": "Ti", "share": 0.5, "nitrogen": 0.3}, "what": "one cell of amorphous La₀.₅Ti₀.₅O₁.₀₇N₀.₄₆", "formula": "La20Ti20N18O43", "method": "Quenched from the melt with the learned potential PET-MAD, which also gave the vibrations, and relaxed with its cell in r²SCAN (our DFT code). The gap with vibrations is from one snapshot, so its difference from the gap at rest is noisy. A gap is at Γ. It passes over one filled level for every 20 anions, and up to as many empty ones that are spread over fewer than ten atoms. The optical permittivity is from r²SCAN in VASP.", "check_against_measurements": {"summary": "This method failed its check, against 20 barriers for holes by photoemission on MoS₂ and WS₂ of one or more layers. A change of insulator was 1.31 eV off (root mean square), where 0.5 was allowed and predicting no change gives 1.28. The values were 1.0 eV off, and the worst, one each of TiO₂ and ZnO, 2.5 eV. Three changes of channel on silica were 0.95 eV off, against 0.57. Six conduction edges by internal photoemission were from 0.4 eV too low to 1.4 eV too high. These figures are from before hydrogen was tethered to the anions in the melt. The channel's gap, which the barrier for electrons subtracts, is unchecked, as are the density, the permittivity and the bonds.", "properties": {}}, "caveats": ["By our own rule, a cell is partly crystallised if its cations' strongest Bragg peak is over half a perfect crystal's. Glassy ones have 0.15 to 0.4 of it, and some lie between.", "The hybrid's gaps of these glasses can miss those of real films by about 2 eV either way. Silica's is 9.9 eV against a measured 8.9 (Afanas'ev and Stesmans, 2000)."], "quench_ps": 13.8, "partly_crystallised": false, "density_g_cm3": 5.048, "optical_permittivity_zz": 5.152, "gap_ev": {"r2scan": 2.609, "hse06": 3.522, "dielectric_dependent_pbe0": 3.818, "dielectric_dependent_pbe0_with_vibrations": 3.822}, "cations": {"La": {"anions_around": 6.75, "median_bond_angstrom": 2.519}, "Ti": {"anions_around": 4.75, "median_bond_angstrom": 1.91}}, "largest_force_left_ev_angstrom": 0.031, "structure_from_learned_potential": {"lattice_angstrom": [[11.604, 0.0, 0.0], [0.0, 11.604, 0.0], [0.0, 0.0, 11.604]], "sites_fractional": [["La", 0.2423, 0.4609, 0.3012], ["Ti", 0.8262, 0.4776, 0.1073], ["Ti", 0.436, 0.7241, 0.3393], ["N", 0.9036, 0.3303, 0.844], ["Ti", 0.8886, 0.4977, 0.8512], ["O", 0.7253, 0.3724, 0.0408], ["N", 0.3619, 0.5997, 0.4171], ["La", 0.0571, 0.2481, 0.1097], ["O", 0.9843, 0.8702, 0.5129], ["Ti", 0.4944, 0.5988, 0.539], ["O", 0.7079, 0.0499, 0.3378], ["La", 0.9454, 0.9928, 0.9999], ["O", 0.7275, 0.3849, 0.3837], ["N", 0.4969, 0.3195, 0.2872], ["N", 0.5837, 0.6112, 0.3936], ["La", 0.0595, 0.1903, 0.4422], ["O", 0.7614, 0.5417, 0.7622], ["La", 0.8569, 0.7264, 0.6085], ["La", 0.1895, 0.7034, 0.4994], ["La", 0.3784, 0.1076, 0.6667], ["Ti", 0.3387, 0.9396, 0.4176], ["Ti", 0.7868, 0.2593, 0.9443], ["O", 0.9279, 0.0747, 0.8027], ["O", 0.3663, 0.1337, 0.1311], ["O", 0.7189, 0.836, 0.2285], ["O", 0.4468, 0.3273, 0.0064], ["O", 0.3743, 0.5301, 0.1337], ["Ti", 0.4614, 0.2189, 0.4218], ["La", 0.1337, 0.7992, 0.1988], ["O", 0.2388, 0.7724, 0.0453], ["Ti", 0.3516, 0.5946, 0.7484], ["Ti", 0.2462, 0.1011, 0.2479], ["La", 0.5983, 0.9412, 0.8727], ["O", 0.7536, 0.9305, 0.9831], ["Ti", 0.5755, 0.8488, 0.5706], ["N", 0.2971, 0.8223, 0.3231], ["La", 0.1047, 0.7105, 0.8853], ["La", 0.272, 0.9945, 0.9766], ["O", 0.0833, 0.2127, 0.6654], ["La", 0.074, 0.4322, 0.633], ["O", 0.5217, 0.7387, 0.2046], ["N", 0.6141, 0.7214, 0.895], ["La", 0.5558, 0.9555, 0.2128], ["O", 0.184, 0.2435, 0.2727], ["O", 0.4455, 0.0976, 0.8706], ["N", 0.2771, 0.491, 0.6488], ["O", 0.275, 0.9061, 0.5561], ["Ti", 0.4021, 0.3888, 0.6258], ["Ti", 0.6226, 0.6267, 0.768], ["O", 0.6607, 0.2068, 0.8519], ["N", 0.4943, 0.8573, 0.4261], ["N", 0.8963, 0.5692, 0.9944], ["O", 0.3805, 0.7063, 0.6209], ["O", 0.356, 0.7561, 0.8367], ["Ti", 0.3227, 0.4441, 0.0205], ["O", 0.1936, 0.3996, 0.0867], ["O", 0.9417, 0.1334, 0.2978], ["Ti", 0.6921, 0.6908, 0.2992], ["La", 0.0525, 0.9412, 0.6939], ["N", 0.4395, 0.2881, 0.7445], ["N", 0.5273, 0.4249, 0.5167], ["O", 0.2989, 0.5472, 0.9028], ["O", 0.8131, 0.1685, 0.5312], ["N", 0.8635, 0.1784, 0.0501], ["O", 0.1743, 0.765, 0.7028], ["O", 0.4807, 0.9218, 0.6861], ["O", 0.3419, 0.2653, 0.52], ["Ti", 0.5859, 0.4458, 0.3672], ["N", 0.4923, 0.5285, 0.724], ["La", 0.7258, 0.3366, 0.6048], ["La", 0.7799, 0.7441, 0.0405], ["O", 0.1156, 0.6166, 0.307], ["La", 0.8755, 0.9116, 0.3425], ["N", 0.7155, 0.9227, 0.5587], ["La", 0.7743, 0.2223, 0.2418], ["O", 0.4717, 0.9097, 0.0278], ["O", 0.6033, 0.1519, 0.1291], ["O", 0.4129, 0.0808, 0.3451], ["Ti", 0.6968, 0.0711, 0.497], ["O", 0.8194, 0.7081, 0.3964], ["O", 0.9207, 0.3911, 0.2026], ["Ti", 0.4798, 0.2392, 0.1445], ["O", 0.0158, 0.5516, 0.7853], ["O", 0.944, 0.8445, 0.1494], ["O", 0.0968, 0.9052, 0.908], ["N", 0.5616, 0.1597, 0.5285], ["Ti", 0.5065, 0.2395, 0.8755], ["O", 0.019, 0.6116, 0.5406], ["N", 0.6226, 0.6985, 0.6199], ["La", 0.9292, 0.5174, 0.3812], ["O", 0.1996, 0.045, 0.3942], ["N", 0.7488, 0.5861, 0.1944], ["La", 0.4333, 0.7061, 0.0229], ["O", 0.1089, 0.171, 0.9249], ["O", 0.8847, 0.4202, 0.5601], ["N", 0.1516, 0.0321, 0.144], ["Ti", 0.0106, 0.2028, 0.8071], ["O", 0.0922, 0.3913, 0.4307], ["O", 0.9389, 0.7985, 0.7701], ["Ti", 0.3233, 0.8394, 0.7094], ["O", 0.2627, 0.9794, 0.7664]]}, "structure_after_r2scan": {"lattice_angstrom": [[11.394, 0.434, -0.498], [0.434, 11.519, -0.288], [-0.498, -0.288, 11.764]], "sites_fractional": [["La", 0.2712, 0.4298, 0.3659], ["Ti", 0.7751, 0.4571, 0.0809], ["Ti", 0.4164, 0.7285, 0.3404], ["N", 0.8718, 0.3223, 0.8033], ["Ti", 0.8901, 0.4846, 0.8378], ["O", 0.6741, 0.3601, 0.9847], ["N", 0.3616, 0.6098, 0.4266], ["La", 0.0557, 0.3166, 0.0771], ["O", 0.9877, 0.8477, 0.506], ["Ti", 0.4977, 0.6038, 0.534], ["O", 0.7082, 0.0437, 0.3435], ["La", 0.9574, 0.0017, 0.0251], ["O", 0.7317, 0.3666, 0.3767], ["N", 0.4789, 0.3123, 0.3092], ["N", 0.5823, 0.6023, 0.3874], ["La", 0.0306, 0.1741, 0.4582], ["O", 0.7809, 0.5465, 0.7264], ["La", 0.8435, 0.719, 0.5886], ["La", 0.1735, 0.7114, 0.5017], ["La", 0.3349, 0.1378, 0.7015], ["Ti", 0.3073, 0.9474, 0.4187], ["Ti", 0.778, 0.2459, 0.9153], ["O", 0.9487, 0.087, 0.8243], ["O", 0.3718, 0.0915, 0.1615], ["O", 0.7216, 0.8215, 0.2229], ["O", 0.4101, 0.3317, 0.0319], ["O", 0.3624, 0.5628, 0.1404], ["Ti", 0.4775, 0.2117, 0.4484], ["La", 0.157, 0.697, 0.175], ["O", 0.2611, 0.7795, 0.043], ["Ti", 0.3619, 0.6157, 0.7446], ["Ti", 0.2287, 0.1326, 0.2259], ["La", 0.596, 0.9505, 0.8887], ["O", 0.7688, 0.9315, 0.9982], ["Ti", 0.5637, 0.8641, 0.5782], ["N", 0.2638, 0.8178, 0.3257], ["La", 0.1149, 0.705, 0.8734], ["La", 0.2778, 0.9743, 0.9835], ["O", 0.1059, 0.1985, 0.6652], ["La", 0.0995, 0.4267, 0.6359], ["O", 0.5124, 0.7527, 0.2206], ["N", 0.6376, 0.7273, 0.8914], ["La", 0.5457, 0.9579, 0.2334], ["O", 0.2411, 0.2915, 0.2054], ["O", 0.426, 0.115, 0.895], ["N", 0.2957, 0.5002, 0.6439], ["O", 0.2488, 0.9273, 0.5545], ["Ti", 0.4346, 0.3986, 0.6504], ["Ti", 0.6395, 0.6359, 0.762], ["O", 0.6515, 0.155, 0.8723], ["N", 0.4693, 0.8527, 0.4365], ["N", 0.8718, 0.5277, 0.9904], ["O", 0.3799, 0.7187, 0.6236], ["O", 0.3801, 0.787, 0.8398], ["Ti", 0.3071, 0.4772, 0.0232], ["O", 0.1548, 0.5001, 0.0467], ["O", 0.9267, 0.0935, 0.2921], ["Ti", 0.6746, 0.678, 0.2812], ["La", 0.0335, 0.9362, 0.7024], ["N", 0.4478, 0.3027, 0.777], ["N", 0.5429, 0.4323, 0.5264], ["O", 0.3217, 0.5688, 0.8992], ["O", 0.8583, 0.1286, 0.5515], ["N", 0.8702, 0.2041, 0.0373], ["O", 0.1845, 0.7632, 0.7079], ["O", 0.4671, 0.9472, 0.6895], ["O", 0.3622, 0.2769, 0.5421], ["Ti", 0.5844, 0.4355, 0.3751], ["N", 0.5078, 0.5399, 0.7322], ["La", 0.754, 0.3295, 0.6001], ["La", 0.7968, 0.7393, 0.0454], ["O", 0.1148, 0.5769, 0.3211], ["La", 0.8905, 0.8908, 0.3266], ["N", 0.7114, 0.9148, 0.5629], ["La", 0.7691, 0.2071, 0.2254], ["O", 0.4892, 0.9055, 0.0389], ["O", 0.578, 0.1664, 0.1303], ["O", 0.4218, 0.076, 0.3921], ["Ti", 0.7216, 0.0605, 0.503], ["O", 0.8191, 0.6762, 0.3767], ["O", 0.882, 0.3884, 0.1924], ["Ti", 0.4403, 0.2393, 0.1632], ["O", 0.0322, 0.5205, 0.8026], ["O", 0.9751, 0.8135, 0.1511], ["O", 0.0894, 0.9011, 0.9107], ["N", 0.6093, 0.1781, 0.5443], ["Ti", 0.5092, 0.2446, 0.911], ["O", 0.0222, 0.5894, 0.545], ["N", 0.6175, 0.7126, 0.6211], ["La", 0.9377, 0.4922, 0.3733], ["O", 0.1912, 0.0705, 0.3642], ["N", 0.6971, 0.584, 0.1518], ["La", 0.464, 0.7037, 0.0234], ["O", 0.1195, 0.2606, 0.9012], ["O", 0.9229, 0.3662, 0.5362], ["N", 0.1315, 0.0993, 0.1069], ["Ti", 0.0139, 0.2157, 0.7933], ["O", 0.1117, 0.3497, 0.4248], ["O", 0.9428, 0.7808, 0.7542], ["Ti", 0.327, 0.8577, 0.711], ["O", 0.2437, 0.9887, 0.7757]]}, "run_times": ["r²SCAN and HSE06 on the channel in our DFT code, 2 runs (3 to 12 atoms): 8 to 30 s each on 16 vCPUs (AMD EPYC, Intel Xeon).", "melt, quench and vibrations of the glass with PET-MAD, 6 runs (101 atoms): 1,423 to 3,233 s each on 4 vCPUs (AMD EPYC).", "r²SCAN relaxation of the glass in our DFT code, 6 runs (101 atoms): 284 to 689 s each on 16 vCPUs (AMD EPYC, Intel Xeon).", "levels of the glass in our DFT code, once with HSE06 and twice with dielectric-dependent PBE0, 6 runs (101 atoms): 313 to 1,144 s each on 16 vCPUs (AMD EPYC, Intel Xeon).", "melt and quench of the film with PET-MAD, 16 runs (122 atoms): 1,397 to 2,246 s each on 4 vCPUs (AMD EPYC).", "relaxation of the sheet on the film with PET-MAD and D3, 16 runs (158 atoms): 361 to 714 s each on 4 vCPUs (AMD EPYC).", "r²SCAN+rVV10 relaxation of the stack in our DFT code, 16 runs (158 atoms): 100 to 171 s each on 16 vCPUs (AMD EPYC, Intel Xeon)."]}